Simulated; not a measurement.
{"formula": "Cs2Bi2MnS5", "space_group": "Pnma", "property": "relaxed structure and formation energy", "method": {"name": "r²SCAN+rVV10", "program": "dft"}, "notes": ["A learned potential took the relaxation's first steps, and DFT finished it. No distortion of lower symmetry was looked for, except any that an order of spins or orbitals brings, so the crystal may be unstable against one.", "The values with spin–orbit coupling rest on a further run, with no atom moved and the spins started along c. All the others leave it out. In our tests on four compounds of Pb, formation energies lay 0.12 eV per atom below measured enthalpies on average without the coupling, and 0.03 below with it.", "The hull is built from a list of measured and predicted phases of these elements, in the same method. Most of those were relaxed by a learned potential and then loosely by DFT, which in a few left the potential's cell as it was.", "In our tests the cohesive energies of 22 transition metals missed by 0.4 eV per atom on average, and a compound carries its elements' errors in proportion.", "Without spin–orbit coupling, which lowers free atoms of Tl, Pb, Bi and Po, the cohesive energy is too high.", "A label such as Cs1 counts that element's sites, in the structure's order.", "Our list of phases has no other structure of this formula, so none was compared.", "Its gap is called direct or indirect in the zone of the magnetic cell, which is twice as large as the crystal's primitive cell and folds its bands.", "Without spin–orbit coupling, the gap in r²SCAN+rVV10 of a compound of Pb, Bi or Po can be far wider than the real one, as it is in PbTe and Bi₂Te₃.", "With spin–orbit coupling a gap in r²SCAN+rVV10 is usually too narrow, so it needn't be nearer the real one than the gap without.", "r²SCAN+rVV10 can choose the wrong magnetic order, or give one to a crystal that really has none."], "caution": "Some of these results are doubtful; see the notes after them.", "structure": {"cell": {"a": 15.835, "b": 4.121, "c": 18.28}, "sites": [["Cs", "4c", 0.0069, 0.25, 0.1233], ["Cs", "4c", 0.4626, 0.25, 0.8831], ["Bi", "4c", 0.2529, 0.25, 0.5169], ["Bi", "4c", 0.2923, 0.25, 0.1973], ["Mn", "4c", 0.2083, 0.25, 0.8549], ["S", "4c", 0.1067, 0.25, 0.7557], ["S", "4c", 0.139, 0.25, 0.9722], ["S", "4c", 0.2123, 0.25, 0.3446], ["S", "4c", 0.3186, 0.25, 0.6491], ["S", "4c", 0.3652, 0.25, 0.0616]], "relaxed_in": "r²SCAN+rVV10", "before_relaxation": {"source": "a calculated one from the Materials Project", "space_group": "Pnma", "cell": {"a": 16.041, "b": 4.19, "c": 18.472}, "sites": [["Cs", "4c", 0.0073, 0.25, 0.1236], ["Cs", "4c", 0.4628, 0.25, 0.8832], ["Bi", "4c", 0.2519, 0.25, 0.5164], ["Bi", "4c", 0.2915, 0.25, 0.1978], ["Mn", "4c", 0.2083, 0.25, 0.8544], ["S", "4c", 0.1086, 0.25, 0.7564], ["S", "4c", 0.1414, 0.25, 0.9707], ["S", "4c", 0.2124, 0.25, 0.3438], ["S", "4c", 0.3172, 0.25, 0.6486], ["S", "4c", 0.364, 0.25, 0.0612]]}}, "values": {"formation_energy_eV_per_atom": -0.986, "energy_above_hull_meV_per_atom": 1, "cohesive_energy_eV_per_atom": 3.54, "band_gap_eV": 1.81, "gap_is_direct": false, "least_direct_gap_eV": 1.83, "density_g_per_cm3": 5.01, "volume_Å3_per_atom": 29.83, "magnetic_order": "antiferromagnetic", "kind_of_order_is_decided_in_this_method": true, "net_moment_μB_per_formula_unit": 0.0, "formation_energy_with_spin_orbit_eV_per_atom": -0.918, "band_gap_with_spin_orbit_eV": 1.25, "dimensions_of_bonding": 3, "is_polar": false, "nearest_neighbours_Å": {"Mn–S": 2.41, "Bi–S": 2.63, "Cs–S": 3.41}, "neighbours": {"Cs1": "7 S at 3.47 to 3.55 Å", "Cs2": "6 S at 3.41 to 3.61 Å", "Bi1": "6 S at 2.63 to 3.21 Å", "Bi2": "6 S at 2.74 to 2.98 Å [BiS₆ octahedron, angles 84 to 96°]", "Mn": "4 S (1 at 2.41 and 3 at 2.42 Å) [MnS₄ tetrahedron, angles 107 to 117°]", "S1 and S2": "1 Mn at 2.41 to 2.42 Å, 2 Bi at 2.80 to 2.82 Å and 3 Cs at 3.41 to 3.55 Å", "S3": "2 Mn at 2.42 Å (117° apart), 2 Bi at 2.98 and 3.21 Å and 2 Cs at 3.52 Å", "S4": "3 Bi (1 at 2.63 and 2 at 2.85 Å) and 2 Cs at 3.48 Å", "S5": "3 Bi (1 at 2.74 and 2 at 2.90 Å) and 3 Cs (2 at 3.56 and 1 at 3.61 Å)"}, "shortest_distances_of_other_pairs_Å": {"Bi–Mn": 3.54, "Bi–Bi": 3.95}, "lowest_mixture_of_other_formulas": [{"formula": "Cs2Bi4S7", "space_group": "P2_1/m", "share_of_atoms": 0.433, "formation_energy_eV_per_atom": -0.772, "structure_is_by_analogy": true}, {"formula": "Cs2Mn3S4", "space_group": "Ibam", "share_of_atoms": 0.3, "formation_energy_eV_per_atom": -1.342, "structure_is_from": "the Materials Project"}, {"formula": "CsBiS2", "space_group": "R-3m", "share_of_atoms": 0.267, "formation_energy_eV_per_atom": -0.935, "structure_is_by_analogy": true}], "energy_above_that_mixture_meV_per_atom": 1}, "notes_on_the_results": {"notes": ["Through its 6 S, each Bi shares edges with 4 Bi and 2 Mn, and a corner with 1 Bi (Bi–S–Bi 143°). Through its 4 S, Mn shares edges with 4 Bi, and corners with 2 Mn (Mn–S–Mn 117°). That count leaves out Cs.", "The formation energy is relative to bcc Cs, rhombohedral Bi, antiferromagnetic δ-Mn (lower in r²SCAN+rVV10 than its usual form) and orthorhombic S₈.", "The relaxed crystal is itself among the listed phases, one from the Materials Project, and the Materials Project or the COD lists a sample in its space group.", "Its band edges weren't searched for again with spin–orbit coupling, so its gap with that may be too wide."], "on_the_method": {"known_error": "On compounds with a large volume per atom in our tests, it missed measured formation enthalpies by 0.06 eV per atom and volumes by 1.7% on average. Its competing phases and elements may have used any of our builds. Put on one zero, their energies agreed within 0.13 meV per atom in nine of ten, but about one magnetic run in fifty ended in another state."}}, "run_times": {"relaxation_and_ground_state": ["The learned potential PET-OMat, first guess at the structure, which DFT may not use (40 atoms): 11 s on 4 vCPUs (Intel Xeon).", "r²SCAN+rVV10 single point, 15 runs (spin-polarised): from 13 s (40 atoms, 8 k-points, light settings) to 1.7 min (80 atoms, 20 k-points) on 16 vCPUs (AMD EPYC), summing to 6.6 min.", "r²SCAN+rVV10 relaxation, 2 runs (spin-polarised): 43 s (40 atoms, 8 k-points, 7 steps) and 1.7 min (80 atoms, 6 k-points, 6 steps) on 16 vCPUs (AMD EPYC).", "r²SCAN+rVV10 single point with band energies, 3 runs (80 atoms, spin-polarised): from 96 s (6 k-points, bands at 13 k-points) to 4.7 min (20 k-points, bands at 36 k-points) on 16 vCPUs (AMD EPYC), summing to 10 min.", "r²SCAN+rVV10+SOC single point with band energies (80 atoms, 6 k-points, bands at 13 k-points): 7.3 min on 16 vCPUs (AMD EPYC).", "Together these used 7.0 vCPU-hours."]}}